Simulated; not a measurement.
{"formula": "SrYInBr6", "space_group": "P-31c", "property": "effective masses", "method": {"name": "r²SCAN+rVV10 without spin–orbit coupling or phonons, as the bare bands' conductivity masses, averaged over each edge's carriers at 300 K", "program": "The DFT code and BoltzTraP2 26.3.1", "known_error": "In our tests against HSE06 with spin–orbit coupling, r²SCAN's mean masses were 8% off for the electrons of 12 semiconductors and 13% off for the holes of nine, which were mostly too light."}, "notes": ["A carrier's mass is the harmonic mean over directions.", "The distance to the next band is the least at one k-point, among the states within 0.1 eV of the edge.", "Spin–orbit coupling on its heavy atoms can change the masses markedly.", "The remaining notes are on the crystal's structure and ground state.", "The gap of a halide in r²SCAN+rVV10 is typically 25 to 35% too narrow, by our tests."], "structure": {"cell": {"a": 7.595, "c": 13.278}, "sites": [["Sr", "2c", "1/3", "2/3", 0.25], ["Y", "2d", "2/3", "1/3", 0.25], ["In", "2b", 0, 0, 0], ["Br", "12i", 0.0237, 0.377, 0.6277]], "relaxed_in": "r²SCAN+rVV10", "starting_structure": "a calculated one from the Alexandria database"}, "values": {"electron_mass_mₑ": 1.4, "electron_masses_by_direction_mₑ": {"in the ab plane": 1.6, "along c": 1.1}, "electron_density_of_states_mass_mₑ": 2.7, "effective_density_of_conduction_states_at_300_K_per_cm3": 1.1e+20, "conduction_bottom_at": "M", "distance_to_the_next_conduction_band_eV": 0.06, "hole_mass_mₑ": 0.78, "hole_masses_by_direction_mₑ": {"in the ab plane": 0.78, "along c": 0.79}, "hole_density_of_states_mass_mₑ": 0.74, "effective_density_of_valence_states_at_300_K_per_cm3": 1.6e+19, "valence_top_at": "Γ", "distance_to_the_next_valence_band_eV": 0.41}, "ground_state": {"method": "r²SCAN+rVV10", "program": "dft", "energy_above_hull_meV_per_atom": 44, "magnetic_order": "none"}, "run_times": {"this_property": ["r²SCAN+rVV10 single point with band energies, 5 runs (18 atoms, 18 k-points): from 9 s (bands at 18 k-points) to 62 s (bands at 252 k-points) on 16 vCPUs, summing to 3.0 min.", "r²SCAN+rVV10 single point with band energies (18 atoms, 18 k-points, bands at 3 k-points): 21 s on 4 vCPUs (Intel Xeon).", "BoltzTraP2, band interpolation and Boltzmann transport (18 atoms, 8 bands, 350 irreducible k-points): 8 s on 4 vCPUs (Intel Xeon).", "Together these used 50 vCPU-minutes."]}}